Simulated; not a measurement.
{"formula": "Ba2LaInSe5", "space_group": "Cmc2_1", "property": "electric field gradients and quadrupole couplings", "method": {"name": "r²SCAN+rVV10", "program": "dft", "known_error": "In our tests on 74 crystals, 83 quadrupole couplings of various elements lay typically 10% from the measured ones, and within 25% four times in five, though small ones can be far off."}, "notes": ["The gradients are for atoms at rest. Vzz is the tensor's principal value of largest size. A coupling is the size of eQVzz/h, for the isotope's tabulated quadrupole moment Q (Stone, IAEA, INDC(NDS)-0833, 2021). A site's number counts its element's sites in the structure's order.", "Spin–orbit coupling is left out, which can move the gradients at and beside In. In our tests it moved some heavy elements' by next to nothing, and Bi's in Bi₂Se₃ by over half.", "The remaining notes are on the crystal's structure and ground state.", "The gap in r²SCAN+rVV10 is typically 20 to 30% too narrow, by our tests."], "caution": "Some of these results are doubtful; see the notes after them.", "values": {"sites": {"Ba1": {"Vzz_1e21_V_per_m2": -3.21, "asymmetry": 0.88, "isotope": "137Ba", "quadrupole_coupling_size_MHz": 18.3, "highest_NQR_line_MHz": 10.3}, "Ba2": {"Vzz_1e21_V_per_m2": -5.56, "asymmetry": 0.59, "isotope": "137Ba", "quadrupole_coupling_size_MHz": 31.7, "highest_NQR_line_MHz": 16.8}, "La": {"Vzz_1e21_V_per_m2": -2.93, "asymmetry": 0.38, "isotope": "139La", "quadrupole_coupling_size_MHz": 14.6, "highest_NQR_line_MHz": 3.08}, "In": {"Vzz_1e21_V_per_m2": 9.15, "asymmetry": 0.9, "Vzz_axis": "towards a neighbouring Se", "isotope": "115In", "quadrupole_coupling_size_MHz": 171, "highest_NQR_line_MHz": 26.5}, "Se1": {"Vzz_1e21_V_per_m2": -22.7, "asymmetry": 0.88}, "Se2": {"Vzz_1e21_V_per_m2": 0.39, "asymmetry": 0.37}, "Se3": {"Vzz_1e21_V_per_m2": 16.2, "asymmetry": 0.09}, "Se4": {"Vzz_1e21_V_per_m2": 2.73, "asymmetry": 0.98}, "Se5": {"Vzz_1e21_V_per_m2": 26.9, "asymmetry": 0.06}}}, "structure": {"cell": {"a": 4.371, "b": 19.093, "c": 13.319}, "sites": [["Ba", "4a", 0, 0.1147, 0], ["Ba", "4a", 0, 0.1285, 0.3655], ["La", "4a", 0, 0.2103, 0.6643], ["In", "4a", 0, 0.4501, 0.2454], ["Se", "4a", 0, 0.0451, 0.6343], ["Se", "4a", 0, 0.291, 0.015], ["Se", "4a", 0, 0.3175, 0.3191], ["Se", "4a", 0, 0.3615, 0.6805], ["Se", "4a", 0, 0.4945, 0.9179]], "relaxed_in": "r²SCAN+rVV10", "starting_structure": "a calculated one from the Alexandria database"}, "ground_state": {"method": "r²SCAN+rVV10", "program": "dft", "energy_above_hull_meV_per_atom": 3, "magnetic_order": "none"}, "notes_on_the_results": {"notes": ["By Löwdin's projections, In's p orbital along the axis of Vzz holds 0.51 electrons, and the two across it 0.56 each on average. These counts move charge from anions to cations, so they compare only between sites with like neighbours, and to about 0.03 electron. In our tests an imbalance of under 0.2 electron followed the gradient poorly.", "Where the asymmetry is near 1, Vzz's sign and axis say little."]}, "run_times": {"this_property": ["r²SCAN+rVV10 single point with electric field gradients (18 atoms, 80 k-points): 31 s on 16 vCPUs (AMD EPYC).", "r²SCAN+rVV10 single point (18 atoms, 80 k-points): 28 s on 16 vCPUs (AMD EPYC).", "Together these used 16 vCPU-minutes."]}}